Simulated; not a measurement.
{"formula": "W2FeIr9", "space_group": "P4/mmm", "property": "Bader charges", "method": {"name": "r²SCAN, with Bader's analysis of the density", "program": "our DFT code", "known_error": "In our tests on over 100 crystals, our DFT code's and VASP's mean charges of an element differed by 0.01 e in the median, and by about 0.3 e at most, in perchlorates, where our DFT code's match a calculation with all the electrons."}, "notes": ["A Bader charge is not an oxidation state: in a salt it's usually smaller, and in an alloy it also counts how the atoms share the space.", "Our own script averages the atoms' charges, and gives any maximum of the density on a bond between two like atoms of a non-metal or metalloid to those atoms.", "Electrons between the atoms, as in an electride, count as an atom's unless the density has a maximum there.", "The values leave out spin–orbit coupling.", "These calculations were built for searches that have targets. A number that is said to meet or count for no target, or not to be judged, is one that we don't rely on.", "The remaining notes are on the crystal's structure and ground state.", "r²SCAN can give a metal moments that are too large, or that the real one lacks, and can choose the wrong order."], "values": {"mean_charges_e": {"W": 1.38, "Fe": 0.94, "Ir": -0.41}, "mean_basin_volumes_Å3": {"W": 11.7, "Fe": 9.4, "Ir": 15.4}}, "structure": {"cell": {"a": 3.854, "c": 11.562}, "sites": [["W", "2g", 0, 0, 0.3265], ["Fe", "1a", 0, 0, 0], ["Ir", "1c", 0.5, 0.5, 0], ["Ir", "2e", 0, 0.5, 0.5], ["Ir", "2h", 0.5, 0.5, 0.3343], ["Ir", "4i", 0, 0.5, 0.1692]], "relaxed_in": "r²SCAN", "starting_structure": "a calculated one from the Alexandria database"}, "ground_state": {"method": "r²SCAN", "program": "our DFT code", "energy_above_hull_meV_per_atom": 0, "magnetic_order": "antiferromagnetic"}, "repeats": [{"of": "Bader's analysis", "report": ["The program critic2 divided VASP's r²SCAN density of our DFT code's structure among the atoms by Bader's method.", "Against our DFT code on the same structure, VASP finds moments that differ by up to 6.95 μB.", "This run departs from the one that found the crystal's state: a moment differs by 6.96 μB. So one of the two isn't converged, or they are in different states. Both runs are VASP's, so its figures, which follow, aren't judged. Bader charges, in e, as each element's mean: W +1.37, Fe +0.92 and Ir −0.41."]}], "run_times": {"this_property": ["Our DFT code, r²SCAN single point with Bader charges (24 atoms, 270 k-points, spin-polarised): 66 s on 16 vCPUs (AMD EPYC)."]}}